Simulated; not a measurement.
{"fragment": "SiH4", "formula": "SiH4", "face": "MnP-type RhSi(011)", "about": "Part of a network of reactions for the thermal atomic layer deposition of RhSi on itself. The slab was cut from the crystal at rev-vdW-DF2's lattice (a = 5.570, b = 3.107, c = 6.393 Å), and is 7.0 Å thick, with its lowest 50% of atoms held and Si outermost. In rev-vdW-DF2 it had the lowest surface energy of 38 endings of 9 low-index faces that aren't polar, each in its smallest cell, at chemical potentials midway between those of the film's equilibria with its two neighbouring solids. In rev-vdW-DF2's tests of this slab with Cl, CO and an adatom, a finer k-mesh than the energies' moved an energy of adsorption by up to 0.02 eV (1.2%), and more held layers by 0.05 eV (3.8%), where the percentages are of those energies' mean size. The film is taken to be this form of the crystal, though it may grow in another, or be amorphous.", "method": "Plane-wave PAW DFT. rev-vdW-DF2 made the structures and vibrations, from starts that learned potentials proposed, and r²SCAN+rVV10, optB88-vdW and RPBE are single points on those structures. optB88-vdW is close kin to rev-vdW-DF2, so their agreement shows little, and RPBE has no dispersion, so it binds large fragments too weakly. A star marks what is adsorbed. Each fragment is alone in its cell on a clean face, where a film that grows is crowded and rough. Energies are electronic, with no zero-point energy unless they say so. The slab is Rh48Si48, with its lowest 48 atoms held, in a cell of 1.58 nm² by 25 Å, with a dipole correction. Its k-mesh is 2×2 shifted for structures and 2×2 shifted for energies, which are extrapolated from a Gaussian smearing of 0.2 eV. Each energy had a search for lower electronic states. rev-vdW-DF2's also tested for a magnet, and the other methods have spin only where it found one. Free molecules and solids were relaxed in rev-vdW-DF2 too, in cells and meshes of their own, and each method has one cutoff for them and the slab. Atoms count as bonded within 1.22 times the sum of their covalent radii plus 0.1 Å, and hollows of different stacking aren't told apart. Wavenumbers are with the slab held still, so by the reduced mass the stretch of a bond to one of its atoms is too low, by up to about half where that atom is much the lighter.", "search": "The learned potential PET-MAD relaxed 32 starts, which were made by bringing the free molecule down onto the face, so a form that lies behind a barrier isn't among them. It then tried 16 changes to the lowest. Another learned potential relaxed 96 more starts. DFT relaxed 5 of the proposed structures.", "known_errors": ["Against 9 binding energies of H, O and small molecules on Ru, Rh and Ir, derived from measurements, the mean absolute error was 0.33 eV (29% of the mean size) in rev-vdW-DF2, 0.49 (43%) in r²SCAN+rVV10, 0.33 (29%) in optB88-vdW and 0.29 (25%) in RPBE. In rev-vdW-DF2, all of them were too strong. RPBE's error is mostly that of NH₃ and two alkanes, which it binds too weakly or not at all. In rev-vdW-DF2, 7 differences between them of over 0.2 eV (0.61 on average) were 25% off, and 100% had the right sign. So rev-vdW-DF2 missed our pass mark (0.2 eV and 25%, with differences under 50% off and 85% right in sign). Trends between faces are barely tested. No measured case had a halogen, a precursor or a large ligand, or was on Mo or a compound.", "A random 75 early fragments were searched again, about three times as hard and from another seed. In rev-vdW-DF2 that found a state over 0.1 eV lower (3% of a mean formation energy) in 6 of them, by at most 0.8 eV. The larger ones among them had had about 50 to 65 starts on PET-MAD, where later ones have 112."], "adsorption_energy_eV": {"reaction": "SiH4(g) → SiH4*", "rev-vdW-DF2": -0.42, "r²SCAN+rVV10": -0.51, "optB88-vdW": -0.37, "RPBE": 0.14, "range": "0.65 eV, 181% of their mean size (0.14 eV without RPBE)", "signs": "differ, but only by RPBE's"}, "desorption": {"about": "Whole, by detailed balance with an ideal gas, assuming that every collision sticks with no barrier, on 15 sites a nm². It may react sooner. The adsorbate's atoms vibrate harmonically on a rigid slab, with imaginary modes and those under 50 cm⁻¹ raised to that, which understates the entropy of what is loosely bound.", "°C": [200, 300, 400], "rev-vdW-DF2_zero_point_change_on_adsorbing_eV": 0.02, "free_energy_of_adsorption_at_10_Pa_eV": {"rev-vdW-DF2": [0.65, 0.86, 1.08], "r²SCAN+rVV10": [0.56, 0.78, 0.99], "optB88-vdW": [0.7, 0.92, 1.13]}, "log10_rate_constant_per_s": {"rev-vdW-DF2": [11.1, 11.7, 12.1], "r²SCAN+rVV10": [10.1, 10.9, 11.5], "optB88-vdW": [11.6, 12.2, 12.5], "range": [1.5, 1.3, 1.0]}, "unbound_at_this_structure_or_too_weakly_bound_for_a_rate_in": ["RPBE"]}, "in_rev-vdW-DF2": {"bonded": "Si to 1 Rh; H to 1 Rh", "bonds_to_the_slab_Å": {"Si1–Rh(s)": [2.52], "H3–Rh(s)": [1.68]}, "own_bonds_Å": {"Si1–H2": 1.5, "Si1–H3": 1.74, "Si1–H4": 1.5, "Si1–H5": 1.5}, "bader_charge_e": 0.03, "bader_charges_e": {"Si1": 2.34, "H2": -0.65, "H3": -0.36, "H4": -0.64, "H5": -0.66}, "work_function_eV": {"clean": 4.84, "with_it": 4.87}, "d_band_centre_of_the_bonded_atoms_when_clean_eV": -2.08, "largest_move_of_a_slab_atom_Å": 0.28, "wavenumbers_cm-1": "70 80 169 184 351 491 582 868 910 914 1005 1663 2086 2115 2124", "poses_and_their_eV_above_it_on_the_structures_mesh": [["Si to 1 Rh; H to 1 Rh", 0.0], ["H to 1 Rh", 0.06]], "structure_Å": "Si1 0.00 0.00 2.04; H2 0.57 -1.25 2.63; H3 -1.09 -0.96 1.10; H4 1.14 0.97 1.92; H5 -0.97 0.56 3.04; Rh(s) -1.02 0.02 -0.26"}, "run_times": ["a search for a fragment's poses with the learned potential PET-MAD (101 atoms): 139 s on 16 vCPUs (AMD EPYC).", "relaxations with a learned potential, and not DFT (101 atoms): 19 s on one shared H100.", "rev-vdW-DF2 relaxation of a slab, 6 runs (96 to 101 atoms): 34 to 234 s each on 16 vCPUs (AMD EPYC).", "rev-vdW-DF2 single point on a slab, with a search for lower electronic states, 4 runs (96 to 101 atoms): 30 to 336 s each on 16 vCPUs (AMD EPYC).", "r²SCAN+rVV10 single point on a slab, with a search for lower electronic states, 2 runs (96 to 101 atoms): 116 to 138 s each on 16 vCPUs (AMD EPYC).", "optB88-vdW single point on a slab, with a search for lower electronic states, 2 runs (96 to 101 atoms): 26 to 39 s each on 16 vCPUs (AMD EPYC).", "RPBE single point on a slab, with a search for lower electronic states, 2 runs (96 to 101 atoms): 19 to 30 s each on 16 vCPUs (AMD EPYC).", "rev-vdW-DF2 force constants of an adsorbate by finite differences in the DFT code (101 atoms): 939 s on 16 vCPUs (AMD EPYC)."]}